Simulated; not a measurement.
{"formula": "CdZn4S5", "space_group": "P3m1", "property": "point defect", "of": {"defect": "interstitial H"}, "method": {"name": "HSE06 supercell at one k-point, with the atoms held where r²SCAN left them after a search in PBEsol, and corrected for its size", "program": "VASP 6.6.1, with our DFT code for the band gap and the permittivities, and pydefect 0.10.1 for the correction", "known_error": "Hydrogen's levels were 0.09 eV from measured ones on average in eight semiconductors."}, "notes": ["Charges from +1 to −1 were calculated, in a supercell of 180 atoms whose images lie 11.6 Å apart. There, at one mean-value k-point, away from Γ, VASP relaxed eleven defect structures with PBEsol, and then, with r²SCAN, the best at each charge that the defect held. A relaxation stops, often at its first step in the second functional, once it is predicted to gain under 4 meV more in the first or 8 meV in the second, and that gain is counted. One that runs out of steps may have up to 50 meV left. The size correction (after Kumagai and Oba) uses a static permittivity of 8.5 to 8.8 by axis.", "Only its likeliest places were calculated, so a lower one may have been missed. Only the nearest neighbours are listed, so longer bonds may be left out.", "The remaining notes are on the crystal's structure and ground state.", "The gap in r²SCAN is typically 20 to 30% too narrow, by our tests."], "caution": "Some of these results are doubtful; see the notes after them.", "values": {"host_band_gap_eV": 2.56, "stable_charges": [1, -1], "transition_levels": [{"charges": "+1/-1", "above_valence_band_eV": 1.71, "below_conduction_band_eV": 0.85}]}, "structure": {"cell": {"a": 3.864, "c": 31.972}, "sites": [["Cd", "1a", 0, 0, 0], ["Cd", "1a", 0, 0, 0.2094], ["Zn", "1a", 0, 0, 0.4092], ["Zn", "1a", 0, 0, 0.6029], ["Zn", "1a", 0, 0, 0.7966], ["Zn", "1b", "1/3", "2/3", 0.1027], ["Zn", "1b", "1/3", "2/3", 0.3123], ["Zn", "1b", "1/3", "2/3", 0.506], ["Zn", "1b", "1/3", "2/3", 0.6998], ["Zn", "1b", "1/3", "2/3", 0.8932], ["S", "1a", 0, 0, 0.0791], ["S", "1a", 0, 0, 0.2885], ["S", "1a", 0, 0, 0.4822], ["S", "1a", 0, 0, 0.676], ["S", "1a", 0, 0, 0.8697], ["S", "1b", "1/3", "2/3", 0.1754], ["S", "1b", "1/3", "2/3", 0.3854], ["S", "1b", "1/3", "2/3", 0.5791], ["S", "1b", "1/3", "2/3", 0.7728], ["S", "1b", "1/3", "2/3", 0.9659]], "relaxed_in": "r²SCAN", "starting_structure": "a calculated one from the Materials Project"}, "ground_state": {"method": "r²SCAN", "program": "our DFT code", "energy_above_hull_meV_per_atom": 23, "magnetic_order": "none"}, "notes_on_the_results": {"notes": ["VASP then ran HSE06 on four of the defect's structures and on the perfect cell, with the atoms held. Those are the states that were stable in r²SCAN or might become so, and the hybrid hasn't tested any other charge. The valence-band top is the perfect cell's highest level, moved by r²SCAN's step from its k-point to the true top, and the gap of 2.6 eV is HSE06's by our DFT code.", "As the Fermi level rises through the gap, the defect's charge goes from +1 to −1. (+1/−1) lies 1.71 eV above the valence-band top and 0.85 eV below the conduction-band bottom. It takes more than one electron at once (negative U), and there the charge 0 lies 0.74 eV higher.", "Counting from the valence-band top, the study from r²SCAN's energies, in the same gap, has (+1/−1) at 1.58 eV.", "At a charge of +1, it has 1 S at 1.37 Å. At a charge of −1, it has 3 Cd at 2.03 to 2.17 Å.", "HSE06 often makes so wide a gap too narrow, by a few tenths of an eV or, in the widest, by over 2 eV, so levels may lie further from one edge or both than is given, and one just inside the true gap may be missed."]}, "run_times": {"this_property": ["Our DFT code, r²SCAN single point (20 atoms, 36 k-points): 11 s on 4 vCPUs (Intel Xeon 6975P-C).", "Our DFT code, HSE06 single point (20 atoms, 36 k-points): 73 s on 16 vCPUs (AMD EPYC).", "Our DFT code, r²SCAN single point with band energies (20 atoms, 64 k-points, bands at 4 k-points): 19 s on 4 vCPUs (AMD EPYC).", "Our DFT code, r²SCAN DFPT Γ-point phonons, permittivity and Born charges with their ground state (20 atoms, 49 k-points, further k-points of its own for the field's response): 2.2 min on 16 vCPUs (AMD EPYC).", "pydefect, finite-size charge corrections, 19 runs: 3 to 6 s each on 4 vCPUs, summing to 73 s.", "Its runs, timed or not, include those on the perfect crystal, and the semilocal search for the defect's structures."]}}